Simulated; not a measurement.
{"material": "amorphous Sb₁₆Se₈₄", "family": "chalcogenide glasses", "design": {"Ge": 0, "As": 0, "Sb": 16, "Si": 0, "Ga": 0, "chalcogens": {"Se": 100}}, "nominal_atomic_percent": {"Sb": 16, "Se": 84.0}, "method": "Two learned potentials were used, both NEPs fitted to r²SCAN-D3. The second is the first, fitted further with 1,739 structures of Sb with S, Se or Te. The first cooled 16 melts of about 400 atoms from 1400 K at 0.5 K/ps in LAMMPS. The second cooled 16 melts of about 400 atoms from 1400 K at 0.5 K/ps in LAMMPS. The melts were cooled under 0.1 GPa, which was then released. The density and the number density are the first potential's, at 300 K, over the 16 of its glasses that stayed amorphous. The neighbours are the second's, at 300 K, over the 16 of its own that stayed amorphous, and its density is given apart, as that hasn't been compared with measurements. The mean coordination counts an atom's neighbours, which lie within 1.18 times the sum of the covalent radii. The neighbours are counted in the same way. The rest are means over small cells of about 79 atoms, which the second potential quenched faster, at its own density. r²SCAN-D3 in the DFT code relaxed the atoms without spin, with the volume held, and HSE06 was run on the result. A gap lies between a cell's highest filled and lowest empty levels at Γ. The gap without tail states leaves about four orbitals per hundred atoms out of each band. The formation energy is from the elements' crystals, with no correction. The quench is many orders of magnitude faster than any real melt's, and the glass has no hydrogen or pores, so a deposited film may be denser or lighter. This composition may crystallise or unmix when it is really melted. The potentials' structures are approximate, which can leave the gaps a little too narrow, and the second's haven't been compared with measurements. No glass with Sb and without Ge was compared with measurements. In such selenides the first potential has given Sb four Se at 2.72 Å, where measured Ge–Ga–Sb–Se glasses have three at 2.58 Å, so its network, and with it the density, may be an artefact.", "check_against_measurements": {"summary": "This method's density was compared with 44 bulk chalcogenide glasses. It was 5% low on average and 12% low at worst, and a change between any two was off by 4.4% (root mean square). Between like glasses of one series it did no better than keeping the volume of an atom constant. The error follows the composition, for a reason that is unchecked. Ge–As–Se glasses with at most 25% Ge and at least 60% Se were 6 to 10% too light and GeS₂ 12%, while selenides with 33 to 40% Ge were within 2%, glasses with Ga within about 3%, and tellurides 0 to 5% too light. The number density is the same quantity over the known mean mass, so it has the same errors. No deposited film was compared, and nor was any gap, formation energy or coordination number.", "properties": {"density": {"bar": "met", "least_change_taken_as_resolved": "13%"}, "number density": {"bar": "met", "least_change_taken_as_resolved": "13%"}}}, "density_g_per_cm3": {"mean": 4.607, "standard_error": 0.007}, "atoms_per_nm3": {"mean": 32.326, "standard_error": 0.051}, "mean_coordination": {"mean": 2.186, "standard_error": 0.002}, "formation_energy_ev_per_atom": {"mean": -0.014, "standard_error": 0.003}, "r2scan_gap_ev": null, "r2scan_gap_without_tail_states_ev": {"mean": 1.602, "standard_error": 0.035}, "hse06_gap_ev": null, "hse06_gap_without_tail_states_ev": {"mean": 2.149, "standard_error": 0.038}, "each_glass_density_g_per_cm3": [4.596, 4.637, 4.616, 4.673, 4.58, 4.618, 4.566, 4.583, 4.584, 4.569, 4.613, 4.614, 4.63, 4.614, 4.577, 4.636], "neighbours": {"Sb": {"Se": {"number": 3.086, "distance_angstrom": 2.658}}, "Se": {"Sb": {"number": 0.588, "distance_angstrom": 2.658}, "Se": {"number": 1.427, "distance_angstrom": 2.362}}}, "small_cells": {"asked": 6, "relaxed": 6, "with_hse06": 6, "whose_relaxation_ended_early": 0, "with_crystalline_order": 0}, "second_potentials_density_g_per_cm3": {"mean": 4.439, "standard_error": 0.005}, "notes_on_the_results": {"why_null": "Values of r2scan_gap_ev and hse06_gap_ev that aren't known to be sound are left out."}, "run_times": ["the first learned potential's quench at 0.5 K/ps in LAMMPS, 4 melts to a run, 4 runs (400 atoms): 5,375 to 6,196 s each on 4 vCPUs (AMD EPYC).", "the second learned potential's quench at 0.5 K/ps in LAMMPS, 16 melts to a run: 7,482 s on 16 vCPUs (AMD EPYC).", "the second learned potential's quench of small cells in LAMMPS, 6 cells to a run: 124 s on 8 vCPUs (AMD EPYC).", "r²SCAN-D3 relaxation of the atoms in the DFT code, 6 cells to a run: 1,274 s on 16 vCPUs (Intel Xeon).", "HSE06 single point, 6 cells to a run: 183 s on 16 vCPUs (AMD EPYC).", "r²SCAN-D3 single point, 6 cells to a run: 44 s on 16 vCPUs (AMD EPYC)."]}